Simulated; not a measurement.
{"formula": "BaYPd2P2", "space_group": "P-3m1", "property": "electric field gradients and quadrupole couplings", "method": {"name": "r²SCAN", "program": "dft", "known_error": "In our tests on 74 crystals, 83 quadrupole couplings of various elements lay typically 10% from the measured ones, and within 25% four times in five, though small ones can be far off."}, "notes": ["The gradients are for atoms at rest. Vzz is the tensor's principal value of largest size. A coupling is the size of eQVzz/h, for the isotope's tabulated quadrupole moment Q (Stone, IAEA, INDC(NDS)-0833, 2021)."], "caution": "Some of these results are doubtful; see the notes after them.", "values": {"sites": {"Ba": {"Vzz_1e21_V_per_m2": -11.3, "asymmetry": 0.0, "Vzz_axis": "along c", "isotope": "137Ba", "quadrupole_coupling_size_MHz": 64.5, "highest_NQR_line_MHz": 32.2}, "Y": {"Vzz_1e21_V_per_m2": -0.18, "asymmetry": 0.0}, "Pd": {"Vzz_1e21_V_per_m2": null}, "P": {"Vzz_1e21_V_per_m2": -4.25, "asymmetry": 0.0}}}, "structure": {"cell": {"a": 4.185, "c": 8.496}, "sites": [["Ba", "1a", 0, 0, 0], ["Y", "1b", 0, 0, 0.5], ["Pd", "2d", "1/3", "2/3", 0.2791], ["P", "2d", "1/3", "2/3", 0.7164]], "relaxed_in": "r²SCAN", "starting_structure": "a guess, made by putting other elements into a known structure and scaling its cell"}, "ground_state": {"method": "r²SCAN", "program": "dft", "energy_above_hull_meV_per_atom": 0, "magnetic_order": "none"}, "notes_on_the_results": {"notes": ["In 10²¹ V/m², Vzz comes out as +13.1 (asymmetry 0.00) at Pd. That isn't given as a value, since it's what is left of large parts that cancel, on which our codes have disagreed.", "At Y and P, a coarser mesh of k-points may change the gradient by up to a quarter, or by 0.04 × 10²¹ V/m² where it is small."]}, "run_times": {"this_property": ["r²SCAN single point with electric field gradients (6 atoms, 3,600 k-points): 14 s on 16 vCPUs (AMD EPYC).", "r²SCAN single point with electric field gradients (6 atoms, 1,800 k-points): 22 s on 4 vCPUs (AMD EPYC).", "Together these used 5.2 vCPU-minutes."]}}